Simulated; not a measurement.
{"formula": "AlN", "space_group": "F-43m", "property": "point defect", "of": {"defect": "N vacancy"}, "method": {"name": "r²SCAN supercell at one k-point, searched from several starting structures in PBEsol, corrected for its size, and set against HSE06's band edges", "program": "VASP 6.6.1, with our DFT code for the band edges and the permittivity, and pydefect 0.10.1 for the correction", "known_error": "Seven anion vacancies' levels were 0.6 eV from measured ones on average; formation energies were 0.5 eV off for Schottky and Frenkel pairs, nearly all in halides, and a like calculation of neutral oxygen vacancies was 0.8 eV off."}, "notes": ["Aligned by the mean electrostatic potential, HSE06's valence-band top lies 0.68 eV below r²SCAN's, and its conduction-band bottom 0.06 eV below r²SCAN's, whose gap is 3.93 eV with the supercell's settings. Unless it is said below, a deep level stays put while those edges move, so its depth changes by that edge's shift.", "The remaining notes are on the crystal's structure and ground state.", "The gap in r²SCAN is typically 20 to 30% too narrow, by our tests."], "caution": "Some of these results are doubtful; see the notes after them.", "values": {"host_band_gap_eV": 4.55, "stable_charges": [3, 2, 1, 0], "transition_levels": [{"charges": "+3/+2", "above_valence_band_eV": 0.66, "below_conduction_band_eV": 3.9}, {"charges": "+2/+1", "above_valence_band_eV": 1.13, "below_conduction_band_eV": 3.42}, {"charges": "+1/0", "above_valence_band_eV": 4.17, "below_conduction_band_eV": 0.39}], "formation_energy_with_fermi_level_at_valence_band_top_eV": {"+3": -2.92, "+2": -2.26, "+1": -1.13, "0": 3.04, "-1": 7.86}, "formation_energy_with_fermi_level_in_mid_gap_eV": 1.15, "growth_for_these_energies": {"favours_the_defect": "most", "chemical_potentials_from_elements_at_0_K_eV": {"N": -3.21}, "in_equilibrium_with": ["elemental Al"]}, "opposite_growth": {"chemical_potentials_from_elements_at_0_K_eV": {"N": -1.03}, "in_equilibrium_with": ["N₂ gas at 1000 K and 1 bar"], "adds_to_formation_energy_eV": 2.18}, "unpaired_electrons": {"+3": 0, "+2": 1, "+1": 0, "0": 1}, "capture_of_a_carrier": {"charge_before": 2, "captures": "electron", "zero_phonon_line_eV": 3.42, "relaxation_energy_eV": 1.04, "mean_phonon_energy_meV": 59, "huang_rhys_factor": 17.6, "classical_barrier_to_nonradiative_capture_eV": 1.37, "emission_peak_if_radiative_eV": 2.38, "emission_width_at_300_K_eV": 0.65}}, "structure": {"cell": {"a": 4.37}, "sites": [["Al", "4a", 0, 0, 0], ["N", "4c", 0.25, 0.25, 0.25]], "relaxed_in": "r²SCAN", "starting_structure": "a calculated one from the Materials Cloud three-dimensional crystals database, as copied in the data set Massive Atomic Diversity"}, "ground_state": {"method": "r²SCAN", "program": "our DFT code", "energy_above_hull_meV_per_atom": 24, "magnetic_order": "none"}, "notes_on_the_results": {"notes": ["Charges from +3 to −3 were calculated, in a supercell of 72 atoms whose images lie 9.8 Å apart. There, at one mean-value k-point, away from Γ, VASP relaxed 20 defect structures with PBEsol, and then, with r²SCAN, the best at each charge that the defect held. A relaxation stops, often at its first step in the second functional, once it is predicted to gain under 4 meV more in the first or 8 meV in the second, and that gain is counted. One that runs out of steps may have up to 50 meV left. The size correction (after Kumagai and Oba) uses a static permittivity of 8.0.", "No negative state was found to be stable in the gap (though the crossing (0/−1) lies only 0.27 eV inside the conduction band).", "At a charge of +3, its 4 nearest Al (at first 1.89 Å away) move about 0.4 Å outwards. At a charge of +2, with one unpaired electron, its 4 nearest Al (at first 1.89 Å away) move about 0.25 Å outwards. At a charge of +1, its 4 nearest Al (at first 1.89 Å away) move about 0.05 Å outwards. At a charge of 0, with one unpaired electron, its 4 nearest Al (at first 1.89 Å away) move by under 0.05 Å on average.", "At a charge of +2 the defect can capture an electron from the conduction-band bottom, which frees 3.42 eV. The atoms then move, by 2.1 amu^½ Å in mass-weighted distance, and give 1.04 eV to phonons, so the emission peaks at 2.38 eV. Of that relaxation, 0.21 eV is the correction for the cell's size, mostly for the ions' polarisation beyond it. The motion and its forces are only those within the cell. By the forces that set off that motion, the phonons' mean energy is 59 meV, and so the Huang–Rhys factor is 18. That makes the band 0.58 eV wide at half its height in the cold, and 0.65 eV at 300 K. The two states' parabolas cross 1.4 eV up, which is the classical barrier to capture without light. Any error in HSE06's gap passes into these energies. Stiff modes rule the phonons' mean energy, so the Huang–Rhys factor is a lower bound. In our tests in GaN, this method's emission peaks were 0.15 to 0.9 eV too low.", "With the Fermi level at the valence-band top, the formation energy is 13.35 eV at a charge of −2 and 19.46 eV at −3. By these runs those charges are never stable, and in a larger cell the defect may not keep them.", "N₂ is taken as no richer than at 1000 K and 1 bar, and all else is at 0 K. With the Fermi level less than 1.13 eV above the valence-band top its energy is below zero, so it would form until it had pushed the Fermi level back.", "The size correction reaches 2.0 eV, so the energy at a charge of +3 is less sure. The level (+3/+2) lies inside r²SCAN's own valence band, and would leave the gap if it moved with that edge to HSE06's. HSE06 often makes so wide a gap too narrow, by a few tenths of an eV or, in the widest, by over 2 eV, so levels may lie further from one edge or both than is given, and one just inside the true gap may be missed. The edges' error also passes into the formation energies of charged states, and of those with a shallow or localised carrier.", "The remaining notes are on the crystal's structure and ground state.", "The crystal lies 24 meV per atom above another structure of this formula, a measured one (COD 9008860) in space group P6_3mc."]}, "run_times": {"this_property": ["Our DFT code, r²SCAN single point (2 atoms, 432 k-points): 3 s on 4 vCPUs (Intel Xeon).", "Our DFT code, HSE06 single point with band energies (2 atoms, 6×6×6 k-mesh, bands at 1 k-point): 2 s on 16 vCPUs (Intel Xeon).", "Our DFT code, r²SCAN single point with band energies (2 atoms, 10×10×10 k-mesh, bands at 4 k-points): 6 s on 4 vCPUs (Intel Xeon).", "Our DFT code, r²SCAN DFPT Γ-point phonons, permittivity and Born charges with their ground state (2 atoms, 432 k-points, further k-points of its own for the field's response): 6 s on 4 vCPUs (Intel Xeon).", "pydefect, finite-size charge corrections, 26 runs: 2 to 4 s each on 4 vCPUs, summing to 65 s.", "Its runs, timed or not, include those on the perfect crystal, and any on an element, but not those behind its hull of competing phases."]}}